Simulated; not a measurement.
{"material": "Two layers of CdI₂-type ZnI₂, antiparallel", "series": ["One layer on CdI₂-type ZnI₂, antiparallel, on a common lattice: the upper layer changes", "CdI₂-type ZnI₂ on one layer, antiparallel, on a common lattice: the lower layer changes", "Bilayers of one compound, octahedral (T), in which one layer is the mirror image of the other: the compound changes"], "method": "Plane-wave PAW DFT in VASP, with static nuclei and a dipole correction, for a free-standing stack. It's relaxed in r²SCAN+rVV10 at 480 eV and 9×9 k-points, and again in each of rev-vdW-DF2, optB86b-vdW and LDA, on that method's own lattice. The lattice is the lone layer's. HSE06-D3(BJ) gives single points on the r²SCAN+rVV10 structures, at 350 eV and 6×6 k-points. Levels are generalised Kohn–Sham ones, on the mesh and the lines of symmetry, or for HSE06 on its mesh and at the main method's edges and valleys. Spin–orbit coupling is left out unless it's named, and starts with spin were tried in r²SCAN+rVV10. Each layer's type of structure is assumed, and it may never have been made in that form. The whole upper layer is shifted along the cell's long diagonal, and at each shift only its mean place in the plane is held. Each stacking keeps its symmetry, which in the hollows is threefold. Barriers and stresses are read from a Fourier series through those energies and slopes. Real bilayers switch by moving their walls, so the barrier gives no coercive field. The FFT grids are set by hand, so that compared runs share them, and VASP warns wherever one is under its accurate size.", "definitions": "In the eclipsed stacking the facing anions lie over each other, and the hollow ones are a third and two thirds of the cell's long diagonal from it. A stacking's letters are its planes' sites from the bottom, with capitals for the anions and a space between layers. Two layers are parallel if the sites run the same way from the first plane of each to its second. The binding energy is against the layers alone on the same lattice, per area of one interface, and a spacing is between the facing planes of atoms. The potential's step is the electrostatic potential in the vacuum above less that below, and so is positive where the dipole points up. An electron's vacuum level is that much higher below than above. The polarisation is the dipole per area, which is ε₀ times the step. The moved electrons are those that cross the middle of a gap as the layers are put together.", "known_errors": ["Against measurements, r²SCAN+rVV10's mean absolute error, as a share of their mean, is 16% for the steps of BN's and four dichalcogenides' parallel stacks of 2 to 6 layers (chiefly Wang et al., arXiv:2108.07659, and Cao et al., arXiv:2407.20303; 14 values, mostly too low; 18% in changes between like cases, with 13 of 16 the right way; mark met); 2.8% for a BN bilayer's steps up to 1.7 GPa (arXiv:2609.30491; 5 values, mostly too high; 13% in changes between like cases, with 10 of 10 the right way; mark met); 6% for the splittings at K between the layers of WSe₂ (2 values; 36% in changes between like cases, with 1 of 1 the right way; mark met); 7% for bilayers' shear modes (10 values, mostly too low; 29% in changes between like cases, with 4 of 4 the right way; mark met); 6% for their breathing modes (7 values, mostly too low; 48% in changes between like cases, with 5 of 5 the right way; mark met); 51% for a shear wall's width in WS₂ (Weston et al., arXiv:1911.12664, who don't define it; 1 value, too high; mark missed); 0.3% for hexagonal layers' lattice constants, against their bulk crystals' (11 values, mostly too high; 2.2% in changes between like cases, with 53 of 53 the right way; mark met); 1.6% for the distances between layers' middles, against their bulk crystals' (13 values, mostly too high; 3.4% in changes between like cases, with 67 of 67 the right way; mark met). The marks are our own, and were set beforehand.", "Barriers and binding energies weren't checked against measurements. In an early sample of these bilayers, the bridge's energy differs from the RPA's by 6% (40 cases, and 30% at worst) in r²SCAN+rVV10, and by 77% (40 cases, mostly above, and 124% at worst) in HSE06-D3(BJ). Neither the RPA nor HSE06-D3(BJ) has its own spacings, on which that energy depends steeply.", "The LDA has no long-range dispersion. Its binding energies in an early sample of bilayers differ from r²SCAN+rVV10's by 34% (144 cases, mostly below, and 50% at worst).", "In an early sample, Quantum ESPRESSO differs from VASP by 7% (47 cases, mostly below, and at worst −9.9 against +1.9 mV) in the step, and 11% (56 cases, mostly below, and 18% at worst) in the bridge's energy. Each such percentage is the sum of the differences' sizes over the sum of the values'. A later case can differ by more than the sample's worst.", "A Janus layer's own step differs between the codes through Quantum ESPRESSO's potentials, which were made for PBE. In one MoSSe layer its step is 11% under VASP's with PseudoDojo's and 5% over with SG15's, while harder potentials move VASP's by under 2%.", "Band edges and gaps weren't checked against measurements. These methods' gaps, HSE06's included, are usually under a free layer's quasiparticle gap."], "doubts": ["Some of these results are doubtful; see the notes after them."], "layers_from_the_bottom": [{"layer": "CdI₂-type ZnI₂", "structure": "octahedral (T)", "r²SCAN+rVV10": {"own_lattice_constant_A": 4.033, "strain_percent": 0.0, "size_of_its_own_step_V": 0.0}}], "symmetry": "The two hollow stackings are each other's mirror images, with the same energy and opposite dipoles. So only the first is listed, and the bridge and the eclipsed stacking have no vertical dipole.", "lattice_constant_A": {"r²SCAN+rVV10": 4.033, "rev-vdW-DF2": 4.04, "optB86b-vdW": 4.03, "LDA": 3.941}, "binding_energy_in_the_lower_hollow_meV_per_A2": {"r²SCAN+rVV10": 12.69, "LDA": 8.22}, "stackings": {"first hollow": {"sites": "AbC AcB", "spacing_A": {"r²SCAN+rVV10": 3.583, "rev-vdW-DF2": 3.494, "optB86b-vdW": 3.493, "LDA": 3.368}, "potential's_step_mV": {"r²SCAN+rVV10": 3.8, "rev-vdW-DF2": 8.8, "optB86b-vdW": 8.1, "LDA": 7.8, "HSE06-D3(BJ)": 4.9}, "upward_force_left_on_the_upper_layer_eV_per_A_per_cell": {"HSE06-D3(BJ)": -0.076}, "electrons_moved_up_1e12_per_cm2": {"r²SCAN+rVV10": [-0.06]}, "rise_of_the_mean_potential_at_the_atoms_between_the_layers_mV": {"r²SCAN+rVV10": 4.3, "rev-vdW-DF2": 9.2, "rev-vdW-DF2 with spin–orbit coupling": 11.1, "optB86b-vdW": 8.7, "LDA": 9.3, "HSE06": 5.0}, "shear_mode_of_rigid_layers_per_cm": {"r²SCAN+rVV10": 11.7, "rev-vdW-DF2": 12.4, "optB86b-vdW": 12.5, "LDA": 13.4}, "breathing_mode_of_rigid_layers_per_cm": {"r²SCAN+rVV10": 23.3, "rev-vdW-DF2": 24.0, "optB86b-vdW": 24.2, "LDA": 25.2}, "gap_eV": {"r²SCAN+rVV10": 2.3, "rev-vdW-DF2": 1.791, "rev-vdW-DF2 with spin–orbit coupling": 1.517, "optB86b-vdW": 1.817, "LDA": 1.7, "HSE06": 2.867}, "valence_and_conduction_edges_against_the_vacuum_above_eV": {"r²SCAN+rVV10": [-6.337, -4.038], "rev-vdW-DF2": [-6.17, -4.38], "rev-vdW-DF2 with spin–orbit coupling": [-5.862, -4.345], "optB86b-vdW": [-6.122, -4.306], "LDA": [-6.023, -4.323], "HSE06": [-6.653, -3.786]}, "their_places": {"r²SCAN+rVV10": ["0.22 of the way from Γ to M, with 53% and 47% on the layers from the bottom", "M, with 41% and 59% on the layers from the bottom"], "rev-vdW-DF2 with spin–orbit coupling": ["Γ, with 59% and 41% on the layers from the bottom", "M, with 38% and 62% on the layers from the bottom"], "HSE06": ["0.22 of the way from Γ to M, with 54% and 46% on the layers from the bottom", "M, with 42% and 58% on the layers from the bottom"]}}, "bridge": {"sites": "midway between the hollows", "energy_over_the_first_hollow_meV_per_cell": {"r²SCAN+rVV10": 13.86, "LDA": 15.6, "HSE06-D3(BJ)": 19.53}, "spacing_A": {"r²SCAN+rVV10": 3.683, "LDA": 3.505}, "upward_force_left_on_the_upper_layer_eV_per_A_per_cell": {"HSE06-D3(BJ)": -0.07}}, "eclipsed": {"sites": "AbC CbA", "energy_over_the_first_hollow_meV_per_cell": {"r²SCAN+rVV10": 67.63, "LDA": 62.52, "HSE06-D3(BJ)": 99.58}, "spacing_A": {"r²SCAN+rVV10": 4.247, "rev-vdW-DF2": 4.165, "optB86b-vdW": 4.153, "LDA": 4.12}, "upward_force_left_on_the_upper_layer_eV_per_A_per_cell": {"HSE06-D3(BJ)": -0.061}}}, "sliding_between_the_hollows": {"change_in_the_step_from_the_first_to_the_second_mV": {"r²SCAN+rVV10": -7.6, "rev-vdW-DF2": -17.5, "optB86b-vdW": -16.1, "LDA": -15.6, "HSE06-D3(BJ)": -9.9}, "half_the_change_in_polarisation_pC_per_m": {"r²SCAN+rVV10": 0.033, "rev-vdW-DF2": 0.078, "optB86b-vdW": 0.071, "LDA": 0.069, "HSE06-D3(BJ)": 0.044}, "methods_agree_on_that_change's_sign": "yes", "barrier_from_the_lower_hollow_meV_per_cell": {"r²SCAN+rVV10": 13.86, "LDA": 15.6}, "barrier_from_the_lower_hollow_meV_per_A2": {"r²SCAN+rVV10": 0.983, "LDA": 1.16}, "largest_shear_stress_out_of_the_lower_hollow_MPa": {"LDA": 256.0}}, "lone_wall_between_opposite_domains": {"model": "These are worked out from each method's sliding curve and the layer's stiffness, by the continuum Frenkel–Kontorova model of two flat sheets that share the strain, and not from a cell with a wall in it. A shear wall runs along the slip, and a tensile one across it. The width is the slip over its steepest gradient.", "layer's_C11_and_C12_N_per_m": {"r²SCAN+rVV10": [36.1, 16.0], "rev-vdW-DF2": [34.8, 14.6], "optB86b-vdW": [35.9, 14.3], "LDA": [42.5, 14.8]}, "shear_wall's_energy_eV_per_nm": {"r²SCAN+rVV10": 0.379, "rev-vdW-DF2": 0.405, "optB86b-vdW": 0.422, "LDA": 0.48}, "shear_wall's_width_nm": {"r²SCAN+rVV10": 2.94, "rev-vdW-DF2": 2.8, "optB86b-vdW": 2.87, "LDA": 3.11}, "tensile_wall's_energy_eV_per_nm": {"r²SCAN+rVV10": 0.719, "rev-vdW-DF2": 0.751, "optB86b-vdW": 0.768, "LDA": 0.841}, "tensile_wall's_width_nm": {"r²SCAN+rVV10": 5.57, "rev-vdW-DF2": 5.19, "optB86b-vdW": 5.22, "LDA": 5.44}}, "r²SCAN+rVV10_along_the_long_diagonal": {"shift_from_the_eclipsed_stacking_A": [0.0, 1.164, 2.329, 2.911, 3.493], "energy_meV_per_cell": [67.63, 40.82, 0.0, 7.49, 13.86], "spacing_A": [4.247, 3.925, 3.583, 3.64, 3.683], "potential's_step_mV": [0.0, 1.7, 3.8, 1.4, 0.0]}, "r²SCAN+rVV10_structure_in_the_first_hollow": {"cell_A": [[3.4931, -2.0167, 0.0], [3.4931, 2.0167, 0.0], [0.0, 0.0, 24.0]], "fractional_positions": {"I": "0.0000 0.0000 0.2902; 0.6667 0.6667 0.4254; 0.0000 0.0000 0.5747; 0.3333 0.3333 0.7098", "Zn": "0.3333 0.3333 0.3577; 0.6667 0.6667 0.6423"}}, "notes_on_the_results": {"doubts": ["In r²SCAN+rVV10 a smooth curve misses the calculated energies or slopes by over 5% of the barrier, so what is read from that curve is rough. r²SCAN+rVV10's curve is instead drawn through its energies alone, since its forces can ripple across the FFT grid."]}, "run_times": ["r²SCAN+rVV10 relaxation in VASP, 7 runs (3 to 6 atoms): 88 to 587 s each on 8 vCPUs (AMD EPYC, Intel Xeon).", "r²SCAN+rVV10 relaxation in VASP, 4 runs (6 atoms): 731 to 1,404 s each on 16 vCPUs (AMD EPYC, Intel Xeon).", "r²SCAN+rVV10 single point and bands in VASP (6 atoms): 221 s on 16 vCPUs (AMD EPYC).", "r²SCAN+rVV10 single points in VASP (6 atoms): 698 s on 8 vCPUs (AMD EPYC).", "rev-vdW-DF2 relaxation in VASP, 9 runs (3 to 6 atoms): 54 to 647 s each on 8 vCPUs (AMD EPYC, Intel Xeon).", "rev-vdW-DF2 single point and bands in VASP (6 atoms): 125 s on 8 vCPUs (AMD EPYC).", "rev-vdW-DF2 single point and bands with spin–orbit coupling in VASP (6 atoms): 608 s on 16 vCPUs (AMD EPYC).", "rev-vdW-DF2 single points in VASP (6 atoms): 222 s on 8 vCPUs (AMD EPYC).", "optB86b-vdW relaxation in VASP, 9 runs (3 to 6 atoms): 61 to 478 s each on 8 vCPUs (AMD EPYC, Intel Xeon).", "optB86b-vdW single point and bands in VASP (6 atoms): 277 s on 8 vCPUs (AMD EPYC).", "optB86b-vdW single points in VASP (6 atoms): 389 s on 8 vCPUs (AMD EPYC).", "LDA relaxation in VASP, 9 runs (3 to 6 atoms): 27 to 531 s each on 8 vCPUs (AMD EPYC).", "LDA single point and bands in VASP (6 atoms): 98 s on 8 vCPUs (AMD EPYC).", "LDA single points in VASP (6 atoms): 249 s on 8 vCPUs (AMD EPYC).", "HSE06-D3(BJ) single point in VASP, 3 runs (6 atoms): 221 to 472 s each on 32 vCPUs (AMD EPYC).", "r²SCAN+rVV10 single points with spin in VASP (6 atoms): 777 s on 8 vCPUs (AMD EPYC).", "r²SCAN+rVV10 single points of the layers, together and alone, in VASP (6 atoms): 367 s on 8 vCPUs (AMD EPYC)."]}